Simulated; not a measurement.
{"formula": "BaTiO3", "space_group": "R3m", "property": "core-level binding energy in X-ray photoemission", "of": {"line": "Ti 2p3/2"}, "method": {"name": "HSE06 without the valence electrons' spin–orbit coupling, with a core electron taken out of one atom in a supercell of 80 atoms, and the valence electrons relaxed (ΔSCF)", "program": "dft", "known_error": "In our tests without moments, this calculation in HSE06 missed 25 measured lines of B to Ti by 0.45 eV on average, mostly on the low side."}, "notes": ["The hole leaves the supercell charged. The DFT code adds 0.39 eV for its periodic images, with the electrons' permittivity of 4.9 to 5.4 that it gives in r²SCAN.", "Counted from the valence band's top, an energy tells as much of that top as of the atom's charge, and a spectrum that is counted from the Fermi level would lie higher.", "The energies are the calculation's own, with no measured line to set their scale. In the supercell, the DFT code's search for a lower state of the electrons was off. Satellites, vibrations and surfaces are left out.", "The remaining notes are on the crystal's structure and ground state.", "The gap in r²SCAN is typically 20 to 30% too narrow, by our tests."], "values": {"binding_energy_from_the_valence_band_top_eV": 455.28, "counted_from": "the valence band's top"}, "structure": {"cell": {"a": 5.68, "c": 6.994}, "sites": [["Ba", "3a", 0, 0, 0], ["Ti", "3a", 0, 0, 0.4865], ["O", "9b", 0.1635, 0.8365, 0.3496]], "relaxed_in": "r²SCAN", "starting_structure": "a measured one from the Crystallography Open Database"}, "ground_state": {"method": "r²SCAN", "program": "dft", "energy_above_hull_meV_per_atom": 0, "magnetic_order": "none"}, "notes_on_the_results": {"notes": ["The same calculation in plain r²SCAN gives 458.06 eV. Part of that difference is the core's own, and alike in all of the element's crystals."]}, "run_times": {"this_property": ["HSE06 single point (5 atoms, 4×4×4 k-mesh): 7 s on 16 vCPUs (AMD EPYC).", "r²SCAN DFPT permittivity and Born charges with their ground state (5 atoms, 250 k-points, 250-point k-mesh for the density and further k-points of its own for the field's response): 8 s on 4 vCPUs (AMD EPYC).", "pydefect, image-charge correction: 2 s on 4 vCPUs (AMD EPYC).", "HSE06 ΔSCF core-level binding energy from a ground state and a spin-polarised core-hole run (80 atoms, 4 k-points): 14 min on 16 vCPUs (AMD EPYC).", "r²SCAN single point (5 atoms, 4×4×4 k-mesh): 4 s on 4 vCPUs (AMD EPYC).", "r²SCAN ΔSCF core-level binding energy from a ground state and a spin-polarised core-hole run (80 atoms, 4 k-points): 54 s on 16 vCPUs (AMD EPYC).", "Together these used 4.0 vCPU-hours."]}}